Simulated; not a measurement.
{"formula": "Sr2LuNbO6", "space_group": "P2_1/c", "property": "spin–orbit splittings at the band edges", "method": {"name": "r²SCAN with spin–orbit coupling", "program": "dft", "known_error": "In our tests on 11 semiconductors with no atom heavier than tellurium, r²SCAN's split-off energies were typically 5% under the measured ones (in Carrier and Wei, arXiv:cond-mat/0403409), while its gaps are usually too narrow, and its spin splittings have had only one test against measurement (Sakano et al., arXiv:1205.3005)."}, "notes": ["The bands, and so the gap, were made self-consistent with spin–orbit coupling, with no atom moved.", "The crystal has an inversion, which with time reversal keeps every level twofold, so no band's spins are split.", "r²SCAN puts lutetium's filled 4f level too high, so it may form the valence top here or mix into it, where a real crystal's doesn't.", "The remaining notes are on the crystal's structure and ground state.", "In a wide-gap oxide of Ti, V, Nb, Ta, Mo or W, the gap in r²SCAN is typically 0 to 15% below the measured edge of absorption, by our tests."], "caution": "The crystal's structure or ground state is in some doubt; see the notes after the results.", "values": {"r²SCAN_gap_without_the_coupling_eV": 3.63, "r²SCAN_gap_with_the_coupling_eV": 3.44, "valence_top_at": "Γ", "conduction_bottom_at": "Γ", "valence_spin_splitting_meV": 0, "valence_spin_splitting_coefficient_α_eV_Å": 0, "conduction_spin_splitting_meV": 0, "conduction_spin_splitting_coefficient_α_eV_Å": 0}, "structure": {"cell": {"a": 5.774, "b": 5.826, "c": 10.004, "beta": 125.1}, "sites": [["Sr", "4e", 0.2569, 0.0327, 0.7498], ["Lu", "2a", 0, 0, 0], ["Nb", "2d", 0.5, 0, 0.5], ["O", "4e", 0.1878, 0.0193, 0.2625], ["O", "4e", 0.2648, 0.7023, 0.0383], ["O", "4e", 0.3402, 0.2255, 0.0407]], "relaxed_in": "r²SCAN", "starting_structure": "a calculated one from the Materials Project"}, "ground_state": {"method": "r²SCAN", "program": "dft", "energy_above_hull_meV_per_atom": 0, "magnetic_order": "none"}, "notes_on_the_results": {"notes": ["Without the coupling, neither edge is a threefold level that lies clear of the other bands, so no split-off energy is given.", "The remaining notes are on the crystal's structure and ground state.", "Learned potentials relaxed some other structures of this formula and put them higher, and DFT didn't calculate them, so one may still be lower."]}, "run_times": {"this_property": ["r²SCAN+SOC single point with band energies (20 atoms, 36 k-points, with a search for the band edges over many further k-points): 40 s on 16 vCPUs (AMD EPYC)."]}}